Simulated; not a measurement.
{"formula": "Co2VTe3", "space_group": "P2_1/m", "property": "orbital make-up of the electronic states", "method": {"name": "r²SCAN+rVV10, with Löwdin's projections of the states", "program": "our DFT code", "known_error": "In our tests on 61 crystals, our DFT code and VASP agreed within 0.05 eV on a centre and 1 point on a share nine times in ten, but another choice of orbitals often changes a share by 10 to 60% of itself, and typically moves a centre by 0.1 eV, or by 0.3 for an early metal's d and 0.7 for a metal's p."}, "notes": ["Our DFT code projects the states on free atoms' orbitals, made orthogonal by Löwdin's method, and our own script averages over energy, so counts and shares are approximate.", "A shell's centre is the mean energy of the middle 80% of its filled states, over all its element's atoms, and its marks are the means around their 10% and 90% points. Its count includes its share of the bonds, so a formally empty shell has one too.", "Energies are from the Fermi level, and states are counted down to −12 eV, or −17 for V 3d, Te 5s and Te 5p. A shell may have gaps between its marks, so its centre is a mean and needn't be a level. Weight in a distant band can pull a mark far out, and the centre too.", "Densities of states are of both spins, and are converged to about 5%, except beside narrow peaks and in dips. Those at the Fermi level are averaged over about 0.1 eV, so beside a steep edge they take in its tail.", "The rest of the states lies in shells that aren't named, such as most elements' outer s, or in no orbital, as between the atoms. Most metals' empty p shells aren't projected on, so their neighbours' counts and shares take in part of that weight.", "These states are calculated without spin–orbit coupling, which would split Te 5p.", "The remaining notes are on the crystal's structure and ground state.", "r²SCAN+rVV10 can give a metal moments that are too large, or that the real one lacks, and can choose the wrong order.", "r²SCAN puts the magnetic metals Cr, Fe and Co too low in energy beside many of their compounds, so this crystal's energy above the hull may be too high."], "caution": "The crystal's structure or ground state is in some doubt; see the notes after the results.", "values": {"filled_shells": {"Co 3d": {"electrons_per_atom": 7.9, "centre_eV": -2.22, "lower_mark_eV": -4.1, "upper_mark_eV": -0.7}, "V 3d": {"electrons_per_atom": 3.9, "centre_eV": -2.19, "lower_mark_eV": -4.7, "upper_mark_eV": -0.6}, "Te 5s": {"electrons_per_atom": 1.8, "centre_eV": -11.81, "lower_mark_eV": -12.9, "upper_mark_eV": -7.5}, "Te 5p": {"electrons_per_atom": 4.3, "centre_eV": -3.57, "lower_mark_eV": -5.8, "upper_mark_eV": -1.1}}, "states_at_the_fermi_level_per_eV_per_atom": 0.39, "mean_states_per_eV_per_atom_in_ranges_from_the_fermi_level": {"−1.5 to 0 eV": 0.95, "−0.3 to 0 eV": 0.45, "0 to 0.3 eV": 0.49, "0 to 1.5 eV": 0.78}, "shares_at_the_fermi_level_percent": {"Co 3d": 60, "Te 5p": 21, "V 3d": 14, "Te 5s": 1, "the rest": 4}, "states_at_the_fermi_level_per_eV_per_atom_of_its_element": {"Co 3d": 0.7, "V 3d": 0.34, "Te 5s": 0.007, "Te 5p": 0.16}}, "structure": {"cell": {"a": 7.348, "b": 3.975, "c": 10.195, "beta": 116.22}, "sites": [["Co", "2e", -0.0037, 0.25, 0.3342], ["Co", "2e", 0.1109, 0.25, 0.0458], ["V", "2e", 0.9444, 0.25, 0.7834], ["Te", "2e", 0.179, 0.25, 0.6163], ["Te", "2e", 0.3345, 0.25, 0.3204], ["Te", "2e", 0.7562, 0.25, 0.049]], "relaxed_in": "r²SCAN+rVV10", "starting_structure": "a calculated one from the Alexandria database"}, "ground_state": {"method": "r²SCAN+rVV10", "program": "our DFT code", "energy_above_hull_meV_per_atom": 135, "magnetic_order": "antiferromagnetic", "kind_of_order_is_decided_in_this_method": false}, "notes_on_the_results": {"notes": ["Within 1.5 eV of the Fermi level the density of states, per eV and atom and averaged over about 0.1 eV, is highest (1.29) at −1.30 eV. Within 1.5 eV of the Fermi level it is lowest (0.35) at +0.10 eV.", "The remaining notes are on the crystal's structure and ground state.", "The magnetic order is undecided, since the lowest states are too close to rank with confidence."]}, "run_times": {"this_property": ["Our DFT code, r²SCAN+rVV10 single point with density of states (24 atoms, 108 k-points, 595-point k-mesh for the density of states, spin-polarised): 6.9 min on 16 vCPUs (AMD EPYC)."]}}